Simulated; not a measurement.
{"formula": "Tl2PdF4", "space_group": "C2/m", "property": "spin–orbit splittings at the band edges", "method": {"name": "r²SCAN with spin–orbit coupling", "program": "dft", "known_error": "In our tests on 11 semiconductors with no atom heavier than tellurium, r²SCAN's split-off energies were typically 5% under the measured ones (in Carrier and Wei, arXiv:cond-mat/0403409), while its gaps are usually too narrow, and its spin splittings have had only one test against measurement (Sakano et al., arXiv:1205.3005)."}, "notes": ["The bands, and so the gap, were made self-consistent with spin–orbit coupling, with no atom moved.", "The crystal has an inversion, which with time reversal keeps every level twofold, so no band's spins are split.", "Coordinates of k are in the reciprocal axes of the conventional cell.", "The remaining notes are on the crystal's structure and ground state.", "In our tests on compounds of Rh, Ir, Pd, Pt or Au with oxygen or a halogen, the gap in r²SCAN was typically 30 to 50% narrower than HSE06's, which may itself be too wide."], "structure": {"cell": {"a": 9.812, "b": 6.047, "c": 4.506, "beta": 85.52}, "sites": [["Tl", "4i", 0.3413, 0, 0.296], ["Pd", "2a", 0, 0, 0], ["F", "8j", 0.1043, 0.2337, 0.1879]], "relaxed_in": "r²SCAN", "starting_structure": "a calculated one, made by putting other elements into a structure from the Materials Project or the Crystallography Open Database and relaxing it with the learned potential PET-OMat"}, "values": {"r²SCAN_gap_without_the_coupling_eV": 1.88, "r²SCAN_gap_with_the_coupling_eV": 1.84, "valence_top_at": "zone-boundary point k = (1, 0, 0.5)", "conduction_bottom_at": "near k = (0.06, 0.58, 0.49)", "valence_spin_splitting_meV": 0, "valence_spin_splitting_coefficient_α_eV_Å": 0, "conduction_spin_splitting_meV": 0, "conduction_spin_splitting_coefficient_α_eV_Å": 0}, "ground_state": {"method": "r²SCAN", "program": "dft", "energy_above_hull_meV_per_atom": 20, "magnetic_order": "none"}, "notes_on_the_results": {"notes": ["Without the coupling, neither edge is a threefold level that lies clear of the other bands, so no split-off energy is given."]}, "run_times": {"this_property": ["r²SCAN+SOC single point with band energies (7 atoms, 72 k-points, with a search for the band edges over many further k-points): 16 s on 16 vCPUs (Intel Xeon)."]}}